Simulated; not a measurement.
{"formula": "V3Ru2Ga2", "space_group": "R-3m", "property": "electric field gradients and quadrupole couplings", "method": {"name": "r²SCAN", "program": "dft", "known_error": "In our tests on 74 crystals, none a known magnet or with a U, 83 quadrupole couplings lay typically 10% from the measured ones, but small ones can be far off, and in four salts with nearly degenerate d orbitals Fe's Mössbauer splittings were mostly 1.6 to 3 times too large."}, "notes": ["The gradients are for atoms at rest. Vzz is the tensor's principal value of largest size. A coupling is the size of eQVzz/h, for the isotope's tabulated quadrupole moment Q (Stone, IAEA, INDC(NDS)-0833, 2021). A site's number counts its element's sites in the structure's order.", "The gradients are those of the magnetic state, whose order, uneven filling of the orbitals or slight distortion can give a site a gradient or an asymmetry that the structure's symmetry forbids. Where it makes a site's atoms differ, the largest is given. An NQR line leaves out the hyperfine field of that order, which would split it."], "caution": "Some of these results are doubtful; see the notes after them.", "values": {"sites": {"V1": {"Vzz_1e21_V_per_m2": 1.08, "asymmetry": 0.0, "isotope": "51V", "quadrupole_coupling_size_MHz": 1.36, "highest_NQR_line_MHz": 0.291}, "V2": {"Vzz_1e21_V_per_m2": -0.65, "asymmetry": 0.0, "isotope": "51V", "quadrupole_coupling_size_MHz": 0.814, "highest_NQR_line_MHz": 0.174}, "Ru": {"Vzz_1e21_V_per_m2": 2.82, "asymmetry": 0.0, "isotope": "101Ru", "quadrupole_coupling_size_MHz": 31.4, "highest_NQR_line_MHz": 9.42}, "Ga": {"Vzz_1e21_V_per_m2": 3.38, "asymmetry": 0.0, "Vzz_axis": "along c (along its bonds to Ga and Ru)", "isotope": "69Ga", "quadrupole_coupling_size_MHz": 14.0, "highest_NQR_line_MHz": 6.99}}}, "structure": {"cell": {"a": 4.246, "c": 18.22}, "sites": [["V", "3a", 0, 0, 0], ["V", "6c", 0, 0, 0.1514], ["Ru", "6c", 0, 0, 0.2854], ["Ga", "6c", 0, 0, 0.4277]], "relaxed_in": "r²SCAN", "starting_structure": "a calculated one from the Alexandria database"}, "ground_state": {"method": "r²SCAN", "program": "dft", "energy_above_hull_meV_per_atom": 16, "magnetic_order": "antiferromagnetic"}, "notes_on_the_results": {"notes": ["By Löwdin's projections, Ga's p orbital along the axis of Vzz holds 0.80 electrons, and the two across it 0.91 each on average. These counts move charge from anions to cations, so they compare only between sites with like neighbours, and to about 0.03 electron. In our tests an imbalance of under 0.2 electron followed the gradient poorly.", "At V1, V2 and Ru, a coarser mesh of k-points may change the gradient by up to a quarter, or by 0.04 × 10²¹ V/m² where it is small.", "The remaining notes are on the crystal's structure and ground state.", "Only some starts reach its moments, and DFT often gives such a metal moments that the real one lacks, so this one's may not be real."]}, "run_times": {"this_property": ["r²SCAN single point with electric field gradients, 2 runs (14 atoms, spin-polarised): 46 s (578 k-points) and 59 s (1,024 k-points) on 16 vCPUs (AMD EPYC).", "r²SCAN single point (14 atoms, 675 k-points, spin-polarised): 40 s on 16 vCPUs (AMD EPYC).", "Together these used 39 vCPU-minutes."]}}